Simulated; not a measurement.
{"material": "amorphous SiO₂/largely crystalline HfO₂ with an oxide layer of 50% Ga and 50% V", "family": "dipole layers between amorphous silica and largely crystalline hafnia", "design": {"dopant": "V", "codopant": "Ga", "share": 50}, "added_cations_1e14_per_cm2": {"Ga": 3.63, "V": 3.63}, "method": "Learned potentials made this structure. NEP89 quenched the two films, and PET-MAD relaxed them, and then, with every mass set to 25 u, melted the middle of the stack at 5000 K, held it at 3200 K for 4.5 ps, cooled it to 1400 K in 9 ps and then to 100 K, and relaxed it. r²SCAN at 500 eV (PAW, Γ point, dipole correction) then relaxed it for up to 12 steps, towards 0.12 eV/Å. Atoms tagged 0 stayed where the potentials put them, and those tagged 2 moved as one body. The undoped stacks' and crystalline oxides' values were calculated beforehand in the DFT code, with the same PAW files. A threshold shift is the vacuum step of a blank, which is the same stack with a layer of HfO₂, less this stack's.", "check_against_measurements": "This method missed its check: for six elements, differences between mean shifts were 0.32 V off, where 0.25 was allowed and predicting no change gives 0.44. That supports a large change's direction, and not its size. The other quantities are unchecked. No measured shift was compared for Ga. No measured shift was compared for V.", "limits": "There is no silicon channel, gate metal or fixed charge, and the layer was put at the interface by hand. The potentials have no explicit long-range electrostatics. PET-MAD's energies favour large dipoles more than r²SCAN's do, so it probably exaggerates differences between layers. The slab's free faces can set its gap. The melt's height is fixed by an assumed volume for each oxide, which the added thickness mostly repeats.", "note": "This is one small glass. Its step scatters from glass to glass by 0.6 to 1.2 V, depending on the layer, so only the mean of many is a prediction. A state's shares are as the DFT code divides it among the atoms, and another division would give other shares.", "zero_of_the_shifts": "The blank only adds HfO₂ to HfO₂, which should shift nothing, yet its vacuum step lies 0.26 ± 0.05 V from that of the stack with no layer, for an unknown cause. So the zero of these shifts is unsure by about that much, and those from the blank were mostly more negative than the measured ones. This layer's mean shift is negative from the blank and positive from the stack with no layer, so the calculation doesn't show which way it moves a threshold.", "threshold_shift_of_all_cells_V": {"mean": -0.063, "standard_error": 0.073, "cells": 124, "mean_from_the_stack_with_no_layer": 0.216}, "r2SCAN": {"vacuum_step_hafnia_less_silica_eV": -1.462, "slab_gap_eV": 2.311, "highest_filled_state_shares": {"Si": 0.0, "O": 0.94, "Hf": 0.06, "Ga": 0.0, "V": 0.01}, "lowest_empty_state_shares": {"Si": 0.0, "O": 0.27, "Hf": 0.04, "Ga": 0.0, "V": 0.69}, "threshold_shift_V": 0.501, "largest_force_left_eV_per_angstrom": 0.075, "dopants": {"Ga": {"effective_coordination_number": 4.3, "oxygen_bond_angstrom": 1.889, "share_of_its_oxygens_on_Si": 0.19, "share_of_its_oxygens_on_Hf": 0.56}, "V": {"effective_coordination_number": 4.07, "oxygen_bond_angstrom": 1.737, "share_of_its_oxygens_on_Si": 0.12, "share_of_its_oxygens_on_Hf": 0.59}}, "Si_O_Si_bridges": 45, "oxygens_on_one_Si": 6, "O_O_bonds": 0}, "structure_from_the_learned_potentials": {"cell_angstrom": [10.5, 10.5, 29.0], "elements": "Si O Si O O Si Si O Si O O O O Si O Si O O O O Si O Si O O Si Si Si O O O O Si O O Si O O O Si O O O Si O Si O O O O O O O Si Si O O O O O O O Si Si Si O Si O O Si O O Hf Hf Hf Hf Hf O O O Hf Hf O Hf Hf O O O O O O Hf O O O O O O Hf Hf O Hf O O O O O O Hf O O O Hf O Hf O Hf Hf O O O O O Hf O Hf O O O O O Hf Hf O Hf Hf O O O O O O O O Ga O O V O V Ga Ga O O O V O O O V O O O O O Ga O O", "tags": "111100101001000000000101111000010101001010100010101100110001111111110011222122222111221121121212111112121112121222121121221212121221122121112122111111111111111111111111", "positions_angstrom": [[7.148, 4.778, 8.948], [1.46, 2.852, 10.963], [0.283, 2.381, 12.039], [0.869, 2.332, 13.542], [0.617, 8.298, 5.62], [5.634, 7.336, 8.301], [5.658, 3.91, 11.394], [6.863, 6.361, 8.751], [9.558, 8.573, 13.405], [8.092, 10.269, 7.697], [0.619, 5.64, 5.756], [4.943, 7.978, 9.598], [3.835, 1.949, 5.13], [0.667, 4.243, 6.586], [4.625, 6.351, 7.475], [8.202, 0.136, 6.102], [4.425, 3.103, 7.372], [7.179, 9.641, 5.29], [0.771, 4.534, 8.185], [8.822, 2.155, 8.331], [4.677, 1.736, 8.21], [5.937, 4.04, 9.787], [8.435, 2.931, 6.964], [2.448, 8.812, 9.818], [7.001, 4.569, 12.072], [2.952, 5.498, 11.296], [2.576, 1.68, 10.579], [1.352, 7.004, 6.216], [7.817, 1.752, 5.979], [5.42, 7.312, 5.129], [9.778, 3.491, 6.264], [10.332, 9.386, 10.062], [3.579, 0.453, 5.773], [5.642, 2.447, 12.149], [2.006, 3.444, 6.154], [3.752, 8.293, 10.636], [9.753, 10.49, 5.622], [1.272, 7.04, 7.85], [3.416, 7.018, 11.556], [5.799, 8.831, 5.695], [3.007, 1.079, 12.009], [2.869, 7.014, 5.668], [9.385, 3.195, 11.908], [7.788, 0.97, 8.745], [6.238, 1.427, 8.534], [0.658, 9.84, 6.118], [8.456, 4.638, 9.895], [2.009, 0.063, 5.563], [0.312, 6.446, 10.188], [0.725, 9.852, 7.727], [8.12, 0.45, 10.232], [8.77, 9.379, 12.224], [3.978, 0.544, 7.351], [3.627, 3.347, 5.976], [0.282, 6.344, 11.825], [1.719, 0.739, 9.585], [5.976, 8.555, 7.288], [4.214, 4.76, 5.377], [7.401, 4.099, 7.487], [1.579, 5.395, 12.18], [0.278, 7.724, 12.66], [3.898, 1.998, 9.648], [8.539, 4.503, 11.514], [1.237, 5.866, 8.991], [9.376, 10.275, 11.03], [4.193, 4.541, 11.717], [1.201, 9.766, 9.278], [9.343, 5.713, 12.187], [4.566, 9.791, 5.212], [4.319, 6.324, 5.872], [5.415, 0.116, 13.984], [2.643, 5.428, 9.696], [6.86, 4.448, 22.339], [9.448, 2.695, 23.438], [4.198, 9.698, 23.431], [2.912, 4.58, 17.727], [9.45, 9.695, 23.435], [8.301, 0.949, 23.863], [5.451, 6.196, 21.855], [2.73, 6.197, 22.05], [1.614, 4.448, 22.342], [5.322, 6.258, 19.738], [3.694, 9.72, 18.011], [0.28, 2.548, 19.688], [9.447, 6.194, 23.437], [5.492, 4.451, 23.814], [4.41, 3.782, 16.838], [4.015, 6.663, 17.46], [0.241, 7.95, 23.804], [6.745, 7.778, 20.092], [6.197, 5.585, 15.345], [1.614, 7.949, 22.334], [0.197, 1.173, 18.184], [8.3, 4.448, 23.866], [4.02, 1.272, 19.325], [0.241, 4.444, 23.812], [1.494, 7.937, 20.192], [1.47, 0.87, 20.232], [8.172, 6.42, 15.611], [2.208, 0.842, 17.939], [1.779, 5.097, 16.086], [6.863, 7.943, 22.336], [6.928, 7.774, 16.599], [2.727, 2.7, 22.054], [6.471, 1.09, 20.24], [4.058, 4.591, 19.532], [9.442, 7.022, 17.117], [0.203, 2.69, 21.856], [5.205, 2.836, 19.718], [7.982, 6.194, 22.044], [9.455, 8.024, 19.761], [5.448, 2.706, 21.855], [6.864, 0.948, 22.336], [2.727, 9.699, 22.043], [10.458, 9.872, 19.632], [5.49, 0.95, 23.803], [7.924, 1.086, 18.802], [5.005, 9.941, 19.613], [8.301, 7.941, 23.863], [8.922, 5.479, 19.182], [7.976, 2.7, 22.049], [3.051, 7.952, 23.861], [6.528, 2.725, 18.155], [4.198, 2.7, 23.44], [10.276, 9.574, 14.45], [1.612, 0.948, 22.336], [8.916, 9.902, 18.167], [3.05, 0.946, 23.862], [6.488, 5.753, 18.209], [0.2, 9.699, 21.85], [5.491, 7.948, 23.807], [7.881, 8.213, 18.399], [0.16, 6.35, 19.806], [3.05, 4.451, 23.871], [4.199, 6.199, 23.44], [2.658, 8.023, 18.417], [5.45, 9.694, 21.848], [2.003, 0.677, 15.906], [9.231, 0.908, 20.278], [6.634, 4.399, 20.226], [0.206, 6.193, 21.857], [0.973, 4.467, 20.21], [0.241, 0.943, 23.81], [7.974, 9.695, 22.054], [1.291, 9.564, 15.387], [10.138, 5.874, 15.039], [6.403, 2.625, 14.895], [0.666, 6.373, 16.259], [2.713, 9.814, 13.959], [5.362, 1.89, 13.8], [6.128, 3.914, 16.262], [5.275, 6.997, 16.134], [4.424, 9.195, 11.843], [1.612, 7.834, 15.99], [10.348, 0.873, 11.665], [7.783, 4.445, 18.54], [4.664, 8.022, 14.608], [8.434, 7.672, 14.135], [6.526, 9.879, 18.402], [4.314, 9.315, 13.585], [3.853, 2.305, 14.337], [7.984, 4.41, 16.762], [1.984, 2.912, 18.28], [8.88, 3.002, 18.938], [1.237, 9.441, 18.076], [2.336, 1.322, 13.775], [1.41, 6.262, 18.192], [4.158, 7.973, 19.821]]}, "structure_after_r2SCAN": {"cell_angstrom": [10.5, 10.5, 29.0], "elements": "Si O Si O O Si Si O Si O O O O Si O Si O O O O Si O Si O O Si Si Si O O O O Si O O Si O O O Si O O O Si O Si O O O O O O O Si Si O O O O O O O Si Si Si O Si O O Si O O Hf Hf Hf Hf Hf O O O Hf Hf O Hf Hf O O O O O O Hf O O O O O O Hf Hf O Hf O O O O O O Hf O O O Hf O Hf O Hf Hf O O O O O Hf O Hf O O O O O Hf Hf O Hf Hf O O O O O O O O Ga O O V O V Ga Ga O O O V O O O V O O O O O Ga O O", "tags": "111100101001000000000101111000010101001010100010101100110001111111110011222122222111221121121212111112121112121222121121221212121221122121112122111111111111111111111111", "positions_angstrom": [[7.146, 4.791, 8.921], [1.484, 2.935, 10.89], [0.285, 2.542, 11.972], [0.854, 2.658, 13.473], [0.617, 8.298, 5.62], [5.634, 7.336, 8.301], [5.66, 3.991, 11.333], [6.863, 6.361, 8.751], [9.675, 8.695, 13.309], [8.092, 10.269, 7.697], [0.619, 5.64, 5.756], [4.934, 7.97, 9.576], [3.835, 1.949, 5.13], [0.667, 4.243, 6.586], [4.625, 6.351, 7.475], [8.202, 0.136, 6.102], [4.425, 3.103, 7.372], [7.179, 9.641, 5.29], [0.771, 4.534, 8.185], [8.822, 2.155, 8.331], [4.677, 1.736, 8.21], [5.918, 4.074, 9.733], [8.435, 2.931, 6.964], [2.423, 8.801, 9.757], [6.991, 4.672, 12.004], [2.971, 5.592, 11.289], [2.587, 1.729, 10.59], [1.352, 7.004, 6.216], [7.817, 1.752, 5.979], [5.42, 7.312, 5.129], [9.778, 3.491, 6.264], [10.329, 9.483, 10.065], [3.579, 0.453, 5.773], [5.674, 2.487, 11.983], [2.006, 3.444, 6.154], [3.744, 8.349, 10.575], [9.753, 10.49, 5.622], [1.272, 7.04, 7.85], [3.438, 7.115, 11.563], [5.799, 8.831, 5.695], [2.981, 1.214, 12.082], [2.869, 7.014, 5.668], [9.371, 3.307, 11.838], [7.788, 0.97, 8.745], [6.238, 1.427, 8.534], [0.658, 9.84, 6.118], [8.465, 4.679, 9.84], [2.009, 0.063, 5.563], [0.301, 6.463, 10.139], [0.725, 9.852, 7.727], [8.119, 0.52, 10.244], [8.822, 9.549, 12.231], [3.978, 0.544, 7.351], [3.627, 3.347, 5.976], [0.291, 6.425, 11.769], [1.751, 0.746, 9.624], [5.976, 8.555, 7.288], [4.214, 4.76, 5.377], [7.401, 4.099, 7.487], [1.586, 5.484, 12.149], [0.348, 7.857, 12.5], [3.917, 1.988, 9.66], [8.529, 4.609, 11.453], [1.247, 5.869, 8.975], [9.409, 10.413, 11.022], [4.211, 4.628, 11.698], [1.201, 9.796, 9.27], [9.332, 5.823, 12.122], [4.566, 9.791, 5.212], [4.319, 6.324, 5.872], [5.31, 0.25, 13.9], [2.663, 5.496, 9.692], [7.12, 4.605, 21.766], [9.708, 2.852, 22.865], [4.457, 9.854, 22.858], [3.144, 4.704, 17.415], [9.71, 9.851, 22.862], [8.561, 1.105, 23.29], [5.711, 6.353, 21.282], [2.989, 6.354, 21.478], [1.874, 4.605, 21.769], [5.554, 6.406, 19.181], [3.954, 9.873, 17.494], [0.554, 2.697, 19.16], [9.707, 6.35, 22.864], [5.751, 4.607, 23.241], [4.727, 3.765, 16.775], [4.34, 6.713, 17.087], [0.501, 8.107, 23.231], [6.97, 7.932, 19.53], [6.472, 5.529, 14.995], [1.874, 8.105, 21.761], [0.485, 1.313, 17.65], [8.559, 4.605, 23.293], [4.3, 1.395, 18.823], [0.5, 4.6, 23.239], [1.722, 8.18, 19.577], [1.771, 0.955, 19.643], [8.471, 6.374, 15.299], [2.529, 1.016, 17.492], [2.077, 5.055, 15.698], [7.123, 8.1, 21.763], [7.214, 7.789, 16.22], [2.987, 2.857, 21.481], [6.748, 1.25, 19.668], [4.287, 4.756, 19.202], [9.821, 7.003, 16.757], [0.462, 2.847, 21.283], [5.465, 2.995, 19.095], [8.241, 6.351, 21.471], [9.693, 8.2, 19.268], [5.708, 2.863, 21.282], [7.124, 1.105, 21.763], [2.986, 9.855, 21.47], [10.741, 10.003, 19.055], [5.75, 1.106, 23.23], [8.235, 1.215, 18.252], [5.297, 10.077, 19.089], [8.561, 8.097, 23.29], [9.137, 5.618, 18.846], [8.236, 2.856, 21.476], [3.31, 8.108, 23.288], [6.887, 2.806, 17.595], [4.457, 2.856, 22.868], [10.384, 9.621, 14.419], [1.871, 1.104, 21.764], [9.218, 10.041, 17.584], [3.31, 1.103, 23.289], [6.739, 5.762, 17.682], [0.459, 9.856, 21.277], [5.751, 8.105, 23.234], [8.149, 8.394, 17.905], [0.392, 6.526, 19.239], [3.31, 4.608, 23.298], [4.459, 6.355, 22.867], [2.94, 8.152, 17.855], [5.71, 9.85, 21.275], [2.249, 0.872, 15.43], [9.518, 0.989, 19.741], [6.905, 4.48, 19.678], [0.466, 6.35, 21.284], [1.25, 4.631, 19.631], [0.501, 1.1, 23.237], [8.233, 9.852, 21.481], [1.437, 9.635, 15.29], [10.415, 5.917, 14.61], [6.597, 2.61, 14.64], [0.98, 6.366, 15.82], [2.809, 9.512, 13.826], [5.399, 1.987, 13.644], [6.399, 3.914, 15.974], [5.591, 6.988, 15.719], [4.436, 9.373, 11.642], [1.936, 7.79, 15.582], [10.381, 1.014, 11.653], [8.092, 4.557, 18.113], [4.975, 8.015, 14.291], [8.567, 7.718, 13.928], [6.812, 10.022, 17.871], [4.379, 9.327, 13.399], [3.984, 2.67, 14.188], [8.391, 4.462, 16.368], [2.258, 3.012, 17.86], [9.182, 3.124, 18.511], [1.488, 9.567, 17.33], [2.368, 1.754, 13.765], [1.749, 6.371, 17.74], [4.403, 8.127, 19.29]]}, "run_times": ["melt and quench of 2 cells with the learned potential PET-MAD, 64 runs (168 atoms): 2,579 to 6,578 s each on 4 vCPUs (AMD EPYC, Intel Xeon).", "r²SCAN relaxation, 128 runs (168 atoms): 126 to 1,663 s each on 16 vCPUs (AMD EPYC, Intel Xeon).", "HSE06 single point, 4 runs (168 atoms): 616 to 1,709 s each on 16 vCPUs (AMD EPYC, Intel Xeon)."]}